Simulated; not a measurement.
{"step": "Al(iPr-amd)Cl2* → Al(iPr-amd)Cl* + Cl*", "abbreviations": {"iPr-amd": "N,N'-diisopropylacetamidinate, C8H17N2"}, "face": "NiAl(100)", "about": "Part of a network of reactions for the thermal atomic layer deposition of NiAl on itself. The slab was cut from the crystal at rev-vdW-DF2's lattice (a = 2.881 Å), and is 8.6 Å thick, with its lowest 57% of atoms held and Al outermost. In rev-vdW-DF2 its surface energy is 26% above that of the lowest face that was tried, (110), at chemical potentials midway between those of the film's equilibria with its two neighbouring solids. In rev-vdW-DF2's tests of this slab with Cl, CO and an adatom, a finer k-mesh than the energies' moved an energy of adsorption by up to 0.02 eV (1.4%), a wider cell (where the site was the same) by 0.007 eV (0.4%), and more held layers by 0.03 eV (1.9%), where the percentages are of those energies' mean size.", "method": "Plane-wave PAW DFT in our DFT code. rev-vdW-DF2 made the structures and vibrations, from starts that learned potentials proposed, and r²SCAN+rVV10, optB88-vdW and RPBE are single points on those structures. optB88-vdW is close kin to rev-vdW-DF2, so their agreement shows little, and RPBE has no dispersion, so it binds large fragments too weakly. A star marks what is adsorbed. Each fragment is alone in its cell on a clean face, where a film that grows is crowded and rough. Energies are electronic, with no zero-point energy unless they say so. The slab is Al72Ni54, with its lowest 72 atoms held, in a cell of 1.49 nm² by 27.5 Å, with a dipole correction. Its k-mesh is 2×2 shifted for structures and 3×3 shifted for energies, which are extrapolated from a Gaussian smearing of 0.2 eV. Each energy had a search for lower electronic states. rev-vdW-DF2's also tested for a magnet, and the other methods have spin only where it found one. Wavenumbers are with the slab held still, so by the reduced mass the stretch of a bond to one of its atoms is too low, by up to about half where that atom is much the lighter. Reactants and products are each at their lowest found, and apart, from runs that aren't among those timed here. Free molecules and solids were relaxed in rev-vdW-DF2 too, in cells and meshes of their own, and each method has one cutoff for them and the slab. Atoms count as bonded within 1.22 times the sum of their covalent radii plus 0.1 Å, and hollows of different stacking aren't told apart.", "search": "The learned potential PET-MAD began 18 scans and 40 guesses with the bonds half made, and refined the lowest, which it also tried at 24 other places. Another learned potential climbed from 32 copies of the lowest tops. A second search began from a low pose of Al(iPr-amd)Cl2* that DFT had relaxed. DFT tried 6 of the lowest paths, and a lower one may exist. Moves between sites and conformers are taken to be faster than the step. One calculator jumped between all these structures, which is the likely cause of any warning on its trajectory's energy.", "known_errors": ["Against 15 barriers of small molecules on Ru, Rh, Ir and NiAl, derived from measurements (three are those of functionals that match molecular beams, one of them RPBE), the mean absolute error was 0.41 eV (46% of the mean size) in rev-vdW-DF2, 0.50 (55%) in r²SCAN+rVV10, 0.35 (39%) in optB88-vdW and 0.16 (18%) in RPBE. On average rev-vdW-DF2 put the 7 from the gas 0.56 eV (77%) too low, the 5 splittings on the surface 0.29 eV (31%) too low and the 3 recombinations 0.28 eV (22%) too high. In rev-vdW-DF2, 29 differences between them of over 0.2 eV (0.87 on average) were 58% off, and 86% had the right sign. So rev-vdW-DF2 missed our pass mark (0.2 eV and 25%, with differences under 50% off and 85% right in sign). RPBE met it. Trends between faces are barely tested. No measured case had a halogen, a precursor or a large ligand, or was on Mo or a silicide.", "In all 26 whole reactions that were checked against tabulated enthalpies (of metal halides, carbonyls and RuO₄), all four methods put the way from the gaseous precursor to the film too far uphill, by a mean 1.6 to 1.9 eV a molecule (47% to 57% of the mean size). Their spread doesn't show this error, and how it's shared among the steps is unknown.", "A random 162 steps were searched again on PET-MAD alone, about three times as hard and from another seed. In rev-vdW-DF2 its top was over 0.1 eV lower (about 14% of a typical barrier) in 24, and that much higher in 11. Only 10 of the lower ones were converged saddles that lead to the products, and those were at most 0.5 eV lower.", "As a test of the program alone, VASP made r²SCAN+rVV10 single points on the same structures for 1099 steps of smaller fragments without spin. Its barriers differed from our DFT code's by a mean 0.004 eV (0.6% of their mean size), and by at most 0.03."], "outcome": "The top is a saddle that was converged on DFT's forces, with a negative curvature along its mode. DFT relaxations from its two sides gave the structures before and after it. Those could stop at 0.05 eV/Å, so either may be a shelf and no true minimum.", "top_above_the_reactants_eV": {"rev-vdW-DF2": 0.36, "r²SCAN+rVV10": 0.44, "optB88-vdW": 0.37, "RPBE": 0.33, "range": "0.11 eV, 29% of their mean size (0.08 eV without RPBE)"}, "top_above_the_free_molecule_eV": {"rev-vdW-DF2": -2.27, "r²SCAN+rVV10": -2.42, "optB88-vdW": -2.39, "RPBE": 0.22, "range": "2.64 eV, 145% of their mean size (0.15 eV without RPBE)", "signs": "differ, but only by RPBE's"}, "reaction_energy_eV": {"rev-vdW-DF2": -0.42, "r²SCAN+rVV10": -0.43, "optB88-vdW": -0.45, "RPBE": -0.55, "range": "0.13 eV, 28% of their mean size (0.03 eV without RPBE)", "signs": "agree"}, "rates": {"about": "By transition-state theory, at kT/h over the highest in free energy of the top and the two sides, with no tunnelling, diffusion or count of equivalent paths. Where two fragments meet, a constant is per site, and is to be multiplied by both coverages. The adsorbate's atoms vibrate harmonically on a rigid slab, with imaginary modes and those under 50 cm⁻¹ raised to that, which understates the entropy of what is loosely bound.", "°C": [200, 300, 400], "forward": {"rev-vdW-DF2_zero_point_change_to_the_top_eV": -0.03, "rev-vdW-DF2_prefactor_over_the_top_at_300_°C_per_s": "1.2e+13", "log10_rate_constant_per_s": {"rev-vdW-DF2": [9.5, 10.1, 10.6], "r²SCAN+rVV10": [8.6, 9.4, 10.0], "optB88-vdW": [9.3, 10.0, 10.5], "RPBE": [9.8, 10.4, 10.8], "range": [1.2, 1.0, 0.8], "range_without_RPBE": [0.9, 0.7, 0.6]}}, "backward": {"rev-vdW-DF2_zero_point_change_to_the_top_eV": -0.03, "rev-vdW-DF2_prefactor_over_the_top_at_300_°C_per_s": "8.1e+12", "log10_rate_constant_per_s": {"rev-vdW-DF2": [4.9, 6.3, 7.3], "r²SCAN+rVV10": [3.9, 5.5, 6.6], "optB88-vdW": [4.4, 5.9, 7.0], "RPBE": [3.8, 5.4, 6.5], "range": [1.1, 0.9, 0.8], "range_without_RPBE": [1.0, 0.8, 0.7]}}, "from_the_gas": {"about": "Of an ideal gas that is trapped at every collision, and then either leaves or takes this step, on 15 sites a nm².", "collisions_per_site_and_s_at_10_Pa": [5200.0, 4700.0, 4400.0], "log10_chance_per_collision": {"rev-vdW-DF2": [0.0, 0.0, 0.0], "r²SCAN+rVV10": [0.0, 0.0, 0.0], "optB88-vdW": [0.0, 0.0, 0.0], "RPBE": [-10.0, -9.6, -9.3], "range": [10.0, 9.6, 9.3], "range_without_RPBE": [0.0, 0.0, 0.0]}}}, "in_rev-vdW-DF2": {"apart": {"Al(iPr-amd)Cl2*": "Al to 2 Al; C to 1 Al; N to 1 Al; N to 2 Al; Cl to 1 Al", "Al(iPr-amd)Cl*": "Al to 3 Al; C to 1 Al; N to 1 Al (×2)", "Cl*": "Cl to 2 Al"}, "along_the_path": {"before": {"eV_against_the_top_on_the_structures_mesh": -0.34, "parting_Al1–Cl29_Å": 2.37, "bonded": "Al to 2 Al; C to 1 Al; N to 1 Al; N to 2 Al; Cl to 1 Al"}, "top": {"eV_against_the_top_on_the_structures_mesh": 0.0, "parting_Al1–Cl29_Å": 3.19, "bonded": "Al to 3 Al; C to 1 Al; N to 1 Al; N to 2 Al; Cl to 1 Al"}, "after": {"eV_against_the_top_on_the_structures_mesh": -0.67, "parting_Al1–Cl29_Å": 4.62, "bonded": "Al to 3 Al; C to 1 Al; N to 1 Al; N to 2 Al; Cl to 1 Al"}}, "at_the_top": {"bonds_to_the_slab_Å": {"Al1–Al(s)": [2.52, 2.96, 3.16], "C6–Al(s)": [2.15], "N7–Al(s)": [2.07], "N18–Al(s)": [2.02, 2.11], "Cl29–Al(s)": [2.3]}, "own_bonds_Å": {"C2–C6": 1.53, "Al1–N7": 1.98, "C6–N7": 1.53, "N7–C8": 1.52, "C8–C10": 1.53, "C8–C14": 1.54, "C6–N18": 1.55, "N18–C19": 1.52, "C19–C21": 1.53, "C19–C25": 1.53, "Al1–Cl30": 2.15}, "bader_charge_e": -3.16, "bader_charges_e": {"Al1": 1.01, "C2": 0.01, "C6": -0.06, "N7": -1.47, "C8": 0.28, "C10": -0.02, "C14": 0.01, "N18": -1.42, "C19": 0.3, "C21": -0.0, "C25": -0.0, "Cl29": -0.86, "Cl30": -0.81}, "work_function_eV": {"clean": 4.24, "with_it": 3.87}, "largest_move_of_a_slab_atom_Å": 0.24, "wavenumbers_cm-1": "80i 36 61 65 77 89 98 116 121 132 153 157 183 186 199 206 222 230 235 248 258 264 271 295 323 358 400 420 436 452 489 510 556 609 660 710 759 813 825 876 882 899 904 916 918 1016 1040 1052 1088 1091 1101 1113 1135 1151 1277 1287 1308 1314 1338 1341 1356 1367 1376 1393 1405 1416 1424 1425 1430 1436 1439 1450 1459 2876 2879 2888 2905 2923 2950 2955 2960 2970 2979 2986 2995 3006 3015 3032 3069 3088", "structure_Å": "Al1 0.00 0.00 2.19; C2 -3.29 0.27 2.90; H3 -2.66 -0.63 3.00; H4 -4.29 -0.09 2.61; H5 -3.36 0.71 3.90; C6 -2.72 1.17 1.79; N7 -1.25 1.53 2.01; C8 -0.91 2.63 3.01; H9 -1.41 3.54 2.64; C10 0.60 2.89 3.00; H11 1.15 2.08 3.51; H12 0.82 3.82 3.54; H13 1.01 2.98 1.99; C14 -1.28 2.40 4.48; H15 -0.94 3.28 5.05; H16 -2.35 2.29 4.69; H17 -0.77 1.52 4.89; N18 -3.60 2.42 1.54; C19 -4.20 3.01 2.82; H20 -3.61 2.59 3.64; C21 -5.64 2.59 3.06; H22 -6.33 3.07 2.35; H23 -5.79 1.50 2.97; H24 -5.96 2.89 4.08; C25 -4.06 4.53 2.94; H26 -4.81 5.05 2.31; H27 -4.25 4.83 3.98; H28 -3.06 4.89 2.66; Cl29 -1.40 -2.86 2.08; Cl30 0.36 -0.67 4.20; Al(s) -0.77 1.88 0.03; Al(s) 1.32 -0.16 0.05; Al(s) -0.78 -2.13 -0.01; Al(s) -2.79 -0.02 -0.01; Al(s) -4.80 1.94 0.00; Al(s) -2.87 3.75 0.07"}}, "notes": ["Whatever has over nine atoms other than H is in a wider cell than the rest. Each energy is taken against its own cell's clean slab.", "No barrier was sought between the gas and its adsorbed state."], "run_times": ["a search for a fragment's poses with the learned potential PET-MAD (156 atoms): 2,133 s on 16 vCPUs (Intel Xeon).", "a search for a step's saddles with the learned potential PET-MAD, 2 runs (156 atoms): 1,747 to 2,398 s each on 16 vCPUs (AMD EPYC).", "rev-vdW-DF2 search for a saddle and its ends in our DFT code, with the learned potential PET-MAD choosing the steps, 3 runs (156 atoms): 820 to 3,657 s each on 16 vCPUs (AMD EPYC, Intel Xeon).", "rev-vdW-DF2 relaxation of a slab in our DFT code (126 atoms): 69 s on 16 vCPUs (Intel Xeon).", "rev-vdW-DF2 single point on a slab in our DFT code, with a search for lower electronic states, 3 runs (126 to 156 atoms): 41 to 939 s each on 16 vCPUs (AMD EPYC).", "r²SCAN+rVV10 single point on a slab in our DFT code, with a search for lower electronic states, 2 runs (126 to 156 atoms): 295 to 311 s each on 16 vCPUs (AMD EPYC, Intel Xeon).", "optB88-vdW single point on a slab in our DFT code, with a search for lower electronic states, 2 runs (126 to 156 atoms): 87 to 259 s each on 16 vCPUs (AMD EPYC, Intel Xeon).", "RPBE single point on a slab in our DFT code, with a search for lower electronic states, 2 runs (126 to 156 atoms): 66 to 196 s each on 16 vCPUs (AMD EPYC, Intel Xeon).", "searches for saddles and their ends with a learned potential, and not DFT (156 atoms): 31 s on one shared H100.", "rev-vdW-DF2 force constants of an adsorbate by finite differences in our DFT code, 5 runs (156 atoms): 876 to 1,830 s each on 16 vCPUs (AMD EPYC, Intel Xeon)."]}